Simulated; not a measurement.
{"formula": "W6Co6C", "space_group": "Fd-3m", "property": "pair of antisites", "of": {"defect": "Co and W on each other's sites", "charge": 0}, "method": {"name": "r²SCAN supercell, relaxed in a fixed cell", "program": "dft", "known_error": "It wasn't checked against measurement; in our tests larger cells changed it by up to 0.52 eV, and may change it by more where the two atoms aren't neighbours or leave their sites."}, "notes": ["Two nearby atoms of unlike elements, from among Co and W, were exchanged in a ferromagnetic supercell of 104 atoms that repeats every 10.9 Å, and all atoms were relaxed in the fixed cell.", "An element's sites are numbered in the order in which the structure lists them.", "The values leave out spin–orbit coupling.", "The remaining notes are on the crystal's structure and ground state.", "r²SCAN puts the magnetic metals Cr, Fe and Co too low in energy beside many of their compounds, so one that has been made can seem unstable, most of all where that element is among its competing phases.", "r²SCAN can give a metal moments that are too large, or that the real one lacks, and can choose the wrong order."], "structure": {"origin_choice": 2, "cell": {"a": 10.887}, "sites": [["W", "48f", 0.4278, 0.125, 0.125], ["Co", "16c", 0, 0, 0], ["Co", "32e", 0.2051, 0.2051, 0.2051], ["C", "8b", 0.375, 0.375, 0.375]], "relaxed_in": "r²SCAN", "starting_structure": "a calculated one from the Open Quantum Materials Database"}, "values": {"energy_to_exchange_two_nearby_atoms_eV": 1.83}, "ground_state": {"method": "r²SCAN", "program": "dft", "energy_above_hull_meV_per_atom": 40, "magnetic_order": "ferromagnetic"}, "notes_on_the_results": {"notes": ["The cheapest pair is Co2–W (2.72 Å), whose exchange takes 1.83 eV.", "The mean distance to the atoms that were nearest to each site goes from 2.40 to 2.43 Å with W on Co2's site (6 Co) and from 2.15 to 2.11 Å with Co on W's site (1 C).", "The exchanged atoms' moments: Co +1.7 μB, against +1.6 on its own site. Each is counted in a sphere whose size follows the atom's shortest bond, so part of a change can come from that. It changes the crystal's net moment by −2.96 μB.", "A learned potential (PET-OMat) gave DFT its first guesses, and found no other low minimum by pushing the atoms around this pair, leaving aside any in which it goes back. Also relaxed: Co2–W (2.63 Å), 0.11 eV higher; Co1–W (2.73 Å), 0.13 eV higher."]}, "run_times": {"this_property": ["The learned potential PET-OMat, relaxations of a supercell with an antisite pair (104 atoms, 3 defect positions): 38 s on 16 vCPUs (Intel Xeon).", "r²SCAN relaxation in a fixed cell, 4 runs (104 atoms, 3×3×3 k-mesh, spin-polarised): from 5.4 min (5 steps) to 12 min (6 steps) on 16 vCPUs (Intel Xeon), summing to 36 min.", "r²SCAN single point, 13 runs (spin-polarised): from 46 s (26 atoms, 432 k-points) to 22 min (104 atoms, 108 k-points) on 16 vCPUs (Intel Xeon), summing to 1.7 h.", "r²SCAN single point (26 atoms, 108 k-points, spin-polarised): 39 s on 4 vCPUs (Intel Xeon).", "Together these used 36 vCPU-hours.", "Its runs, timed or not, include those on the perfect crystal."]}}